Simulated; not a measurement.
{"formula": "Li2NiGe3O8", "space_group": "P4_332", "property": "magnetic ground state among collinear orders", "method": {"name": "r²SCAN+U (U = 2.4 eV on Ni)", "program": "dft", "known_error": "On oxides and halides with a U in our tests, it told rightly whether a magnet has a net moment or is an antiferromagnet in 158 of 184, missed measured ordered moments by 0.3 μB on average, and gave an order to 10 of 11 that really have none. Its competing phases and elements may have used any of our builds. Put on one zero, their energies agreed within 0.13 meV per atom in nine of ten, but about one magnetic run in fifty ended in another state."}, "notes": ["The moments are spins alone, and a site's is that within a sphere whose radius is about 0.4 of its atom's shortest bond.", "A label such as O2 counts that element's sites, in the structure's order.", "In our tests on oxides of divalent Mn or Ni, the gap in r²SCAN with a U was mostly too narrow, by up to 1.8 eV."], "caution": "Some of these results are doubtful; see the notes after them.", "values": {"magnetic_order": "ferromagnetic", "kind_of_order_is_decided_in_this_method": false, "net_moment_μB_per_formula_unit": 2.0, "magnetisation_T": 0.17, "site_moments_μB": {"Ni": 1.69, "O2": 0.04}, "list_of_orders": [{"order": "parallel spins", "energy_meV_per_magnetic_atom": 0}, {"order": "spins opposed in 1/3 of the Ni–Ni pairs at 5.01 Å", "energy_meV_per_magnetic_atom": 0.1}, {"order": "spins opposed in half of the Ni–Ni pairs at 5.01 Å", "energy_meV_per_magnetic_atom": 0.1}, {"order": "spins opposed in 2/3 of the Ni–Ni pairs at 5.01 Å", "energy_meV_per_magnetic_atom": 0.2}]}, "structure": {"cell": {"a": 8.189}, "sites": [["Li", "8c", 0.5034, 0.5034, 0.5034], ["Ni", "4a", 0.125, 0.125, 0.125], ["Ge", "12d", 0.125, 0.6222, 0.6278], ["O", "8c", 0.3659, 0.3659, 0.3659], ["O", "24e", 0.1, 0.8731, 0.1063]], "relaxed_in": "r²SCAN+U (U = 2.4 eV on Ni)", "starting_structure": "a measured one from the Crystallography Open Database"}, "ground_state": {"method": "r²SCAN+U", "program": "dft", "energy_above_hull_meV_per_atom": 0}, "notes_on_the_results": {"notes": ["By their coarse meshes of k-points, the list's energies can be several meV off.", "The lowest orders that were compared lie within 1 meV per magnetic atom of each other, so in this method the crystal would order only below about 10 K, if at all, unless other pairs of spins couple more strongly.", "The magnetic order is undecided, since the lowest states are too close to rank with confidence. One of them has opposed spins and no net moment, and the values are for another.", "This is the lowest state found from five collinear starts. The list's distances and energies, per Ni, are from rougher runs with fewer k-points, on the structure relaxed from parallel spins. The gap depends on the order: in r²SCAN+U and on the same k-points, another state, with opposed spins and no net moment, has a gap that is 0.05 eV wider. The list leaves out the state without moments, which lies at +2674."]}}